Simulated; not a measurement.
{"formula": "BaFe2H6", "space_group": "P6/mmm", "property": "plasma frequency and Fermi velocity", "method": {"name": "r²SCAN", "program": "The DFT code and BoltzTraP2 26.3.1", "known_error": "In our tests on 28 metals, its plasma frequencies missed the measured ones by 13% in the median and were mostly too high, most of all in the magnets Fe and FeSn, at 1.7 and 2.6 times the measured."}, "notes": ["BoltzTraP2 interpolated the bands from 11172 irreducible k-points. The sums over the Fermi surface are at 300 K, without spin–orbit coupling. The plasma frequency is Drude's, unscreened. All electrons are taken to have one mean free path λ, which isn't calculated. Correlations that make electrons heavier are left out.", "These are the figures of the magnetic order that is given, and can change much with that order.", "The remaining notes are on the crystal's structure and ground state.", "r²SCAN can give a metal moments that are too large, or that the real one lacks, and can choose the wrong order.", "r²SCAN puts the magnetic metals Cr, Fe and Co too low in energy beside many of their compounds, so this crystal's energy above the hull may be too high."], "caution": "Some of these results are doubtful; see the notes after them.", "values": {"plasma_frequency_eV": 1.34, "rms_fermi_velocity_1e5_m_per_s": 2.29, "resistivity_times_mean_free_path_1e-16_ohm_m2": 73.4, "lowest_plasma_frequency_eV": 0.44, "highest_plasma_frequency_eV": 1.61, "resistivity_times_mean_free_path_along_best_axis_1e-16_ohm_m2": 51.5, "resistivity_times_mean_free_path_along_worst_axis_1e-16_ohm_m2": 493}, "structure": {"cell": {"a": 4.556, "c": 5.16}, "sites": [["Ba", "1a", 0, 0, 0], ["Fe", "2d", "1/3", "2/3", 0.5], ["H", "6i", 0.5, 0, 0.2905]], "relaxed_in": "r²SCAN", "starting_structure": "a calculated one, made by putting other elements into a structure from the Materials Project or the Crystallography Open Database and relaxing it with the learned potential PET-OMat"}, "ground_state": {"method": "r²SCAN", "program": "dft", "energy_above_hull_meV_per_atom": 10, "magnetic_order": "antiferromagnetic", "kind_of_order_is_decided_in_this_method": false}, "notes_on_the_results": {"notes": ["The plasma frequency is 1.61 eV in the ab plane and 0.44 along c, with a root mean square of 1.34. On their own k-mesh, these sums have 0.13 states per eV and atom at the Fermi level.", "The resistivity times λ is 51.5 × 10⁻¹⁶ Ω m² in the ab plane and 493 along c, with a harmonic mean of 73.4.", "In this method it has few carriers, whose number rests on a slight overlap of the bands, so these figures are only rough.", "The remaining notes are on the crystal's structure and ground state.", "The magnetic order is undecided, since the lowest states are too close to rank with confidence.", "The ground state's bands, in r²SCAN, touch or overlap only slightly, and that functional can close a real gap."]}, "run_times": {"this_property": ["r²SCAN single point with band energies, 27 runs (18 atoms, 605 k-points, spin-polarised): from 7 s (bands at 42 k-points) to 85 s (bands at 1,050 k-points) on 16 vCPUs, summing to 19 min.", "BoltzTraP2, band interpolation and Boltzmann transport, 5 runs (18 atoms, 8 bands): from 3 s (42 irreducible k-points) to 22 s (1,540 irreducible k-points) on 4 vCPUs (AMD EPYC), summing to 41 s.", "BoltzTraP2, band interpolation and Boltzmann transport, 2 runs (18 atoms, 8 bands): 2.5 min (4,200 irreducible k-points) and 13 min (11,172 irreducible k-points) on 32 vCPUs.", "Together these used 14 vCPU-hours."]}}